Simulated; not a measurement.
{"series": "Ions by the loss of Cp from TiCpX3, in the gas", "what_changes": "the ligand X", "about": "These values are gathered from the members' own records, and the series may have further members that aren't given here. A pair of members is compared in the methods that have both. The methods disagree on it if two put it in opposite orders, each by more than any stated margin, and it's otherwise too close to tell if one is within that margin. Signs are counted likewise. A percentage is null where the mean size is within the margin. Agreement between methods doesn't show that they're right.", "quantities": [{"quantity": "the threshold at 0 K of dissociative attachment, with the electron on what is lost, in eV", "methods_and_checks": ["A threshold is the least energy that an electron has to bring for the parts at rest, with no barrier or resonance calculated, and a negative one means that the step gives out energy. Single points in PySCF, in a triple-zeta basis with diffuse functions (quadruple zeta for CCSD(T)), on ωB97X-D3(BJ) structures, with a shared spin–orbit shift and, unless the value is vertical, zero-point energy. A member may never have been made. Each ion has the lowest form that any start reached. Other isomers weren't searched for, and may lie lower. Thresholds of attachment aren't checked against measurements."], "members": [{"member": "e⁻ + TiCpH3 → TiH3 + Cp⁻ (X = H)", "note": "ωB97M-V is 0.44 eV from CCSD(T) for this value, so the main value is unsure.", "ωB97M-V": 2.02, "PBE0-D3(BJ)": 2.14, "r²SCAN-D4": 2.29, "B2GP-PLYP-D3(BJ)": 2.32, "CCSD(T)": 2.46}, {"member": "e⁻ + TiCpMe3 → TiMe3 + Cp⁻ (X = Me)", "ωB97M-V": 1.87, "PBE0-D3(BJ)": 1.92, "r²SCAN-D4": 2.04, "B2GP-PLYP-D3(BJ)": 2.19}, {"member": "e⁻ + TiCpF3 → TiF3 + Cp⁻ (X = F)", "ωB97M-V": 1.2, "PBE0-D3(BJ)": 1.32, "r²SCAN-D4": 1.58, "B2GP-PLYP-D3(BJ)": 1.44}, {"member": "e⁻ + TiCpCl3 → TiCl3 + Cp⁻ (X = Cl)", "ωB97M-V": 1.17, "PBE0-D3(BJ)": 1.36, "r²SCAN-D4": 1.52, "B2GP-PLYP-D3(BJ)": 1.68}, {"member": "e⁻ + TiCpBr3 → TiBr3 + Cp⁻ (X = Br)", "ωB97M-V": 1.21, "PBE0-D3(BJ)": 1.41, "r²SCAN-D4": 1.54, "B2GP-PLYP-D3(BJ)": 1.81}, {"member": "e⁻ + TiCp(NH2)3 → Ti(NH2)3 + Cp⁻ (X = NH2, amido)", "ωB97M-V": 1.37, "PBE0-D3(BJ)": 1.47, "r²SCAN-D4": 1.64, "B2GP-PLYP-D3(BJ)": 1.74}, {"member": "e⁻ + TiCp(NMe2)3 → Ti(NMe2)3 + Cp⁻ (X = NMe2, dimethylamido)", "ωB97M-V": 1.49, "PBE0-D3(BJ)": 1.53, "r²SCAN-D4": 1.67, "B2GP-PLYP-D3(BJ)": 1.92}, {"member": "e⁻ + TiCp(OH)3 → Ti(OH)3 + Cp⁻ (X = OH, hydroxo)", "ωB97M-V": 1.0, "PBE0-D3(BJ)": 1.14, "r²SCAN-D4": 1.37, "B2GP-PLYP-D3(BJ)": 1.27}, {"member": "e⁻ + TiCp(OMe)3 → Ti(OMe)3 + Cp⁻ (X = OMe, methoxo)", "ωB97M-V": 1.05, "PBE0-D3(BJ)": 1.16, "r²SCAN-D4": 1.39, "B2GP-PLYP-D3(BJ)": 1.36}], "agreement": {"margin": 0.05, "all methods": {"on_each_member's_sign": {"agree": 9, "disagree": 0}, "on_each_pair's_order": {"agree": 30, "disagree": 2, "too_close_to_tell": 4}}, "PBE0-D3(BJ) against ωB97M-V": {"on_each_member's_sign": {"agree": 9, "disagree": 0}, "on_each_pair's_order": {"agree": 32, "disagree": 0, "too_close_to_tell": 4}, "mean_difference": 0.119, "mean_absolute_difference_as_percent_of_the_mean_size": 8.6, "mean_absolute_difference_in_changes_between_members_as_percent_of_their_mean_size": 15.6}, "r²SCAN-D4 against ωB97M-V": {"on_each_member's_sign": {"agree": 9, "disagree": 0}, "on_each_pair's_order": {"agree": 31, "disagree": 0, "too_close_to_tell": 5}, "mean_difference": 0.296, "mean_absolute_difference_as_percent_of_the_mean_size": 21.5, "mean_absolute_difference_in_changes_between_members_as_percent_of_their_mean_size": 22.3}, "B2GP-PLYP-D3(BJ) against ωB97M-V": {"on_each_member's_sign": {"agree": 9, "disagree": 0}, "on_each_pair's_order": {"agree": 31, "disagree": 1, "too_close_to_tell": 4}, "mean_difference": 0.372, "mean_absolute_difference_as_percent_of_the_mean_size": 27.1, "mean_absolute_difference_in_changes_between_members_as_percent_of_their_mean_size": 33.7}}}, {"quantity": "the threshold at 0 K of dissociative ionisation, in eV", "methods_and_checks": ["A threshold is the least energy that an electron has to bring for the parts at rest, with no barrier or resonance calculated, and a negative one means that the step gives out energy. Single points in PySCF, in a triple-zeta basis with diffuse functions (quadruple zeta for CCSD(T)), on ωB97X-D3(BJ) structures, with a shared spin–orbit shift and, unless the value is vertical, zero-point energy. A member may never have been made. Each ion has the lowest form that any start reached. Other isomers weren't searched for, and may lie lower. The check that follows covers only the members that are marked as within it. On 16 measured thresholds of dissociative ionisation (of halomethanes, three hydrides and three carbonyls), ωB97M-V is off by a mean of 0.25 eV (2.1%), which passes the limit of 3% that was set beforehand, as do its trends."], "members": [{"member": "e⁻ + TiCpH3 → TiH3⁺ (rearranged) + Cp + 2 e⁻ (X = H)", "note": "TiH3⁺ has 1 new H–H contact at a bonding distance (0.77 Å). So this value isn't comparable with an intact ion's. ωB97M-V is 0.64 eV from CCSD(T) for this value, so the main value is unsure. CCSD(T) is unsure, since its triples move it by 0.76 eV for this value.", "ωB97M-V": 10.87, "PBE0-D3(BJ)": 10.91, "r²SCAN-D4": 11.18, "B2GP-PLYP-D3(BJ)": 11.17, "CCSD(T)": 11.51}, {"member": "e⁻ + TiCpMe3 → TiMe3⁺ + Cp + 2 e⁻ (X = Me)", "ωB97M-V": 10.65, "PBE0-D3(BJ)": 10.56, "r²SCAN-D4": 10.49, "B2GP-PLYP-D3(BJ)": 10.89}, {"member": "e⁻ + TiCpF3 → TiF3⁺ + Cp + 2 e⁻ (X = F)", "ωB97M-V": 12.45, "PBE0-D3(BJ)": 12.42, "r²SCAN-D4": 12.32, "B2GP-PLYP-D3(BJ)": 12.63}, {"member": "e⁻ + TiCpCl3 → TiCl3⁺ + Cp + 2 e⁻ (X = Cl)", "ωB97M-V": 12.13, "PBE0-D3(BJ)": 12.06, "r²SCAN-D4": 11.88, "B2GP-PLYP-D3(BJ)": 12.28}, {"member": "e⁻ + TiCpBr3 → TiBr3⁺ + Cp + 2 e⁻ (X = Br)", "ωB97M-V": 11.94, "PBE0-D3(BJ)": 11.82, "r²SCAN-D4": 11.6, "B2GP-PLYP-D3(BJ)": 11.95}, {"member": "e⁻ + TiCp(NH2)3 → Ti(NH2)3⁺ + Cp + 2 e⁻ (X = NH2, amido)", "ωB97M-V": 9.64, "PBE0-D3(BJ)": 9.57, "r²SCAN-D4": 9.51, "B2GP-PLYP-D3(BJ)": 9.84}, {"member": "e⁻ + TiCp(NMe2)3 → Ti(NMe2)3⁺ + Cp + 2 e⁻ (X = NMe2, dimethylamido)", "ωB97M-V": 9.03, "PBE0-D3(BJ)": 8.87, "r²SCAN-D4": 8.76, "B2GP-PLYP-D3(BJ)": 9.05}, {"member": "e⁻ + TiCp(OH)3 → Ti(OH)3⁺ + Cp + 2 e⁻ (X = OH, hydroxo)", "ωB97M-V": 10.24, "PBE0-D3(BJ)": 10.21, "r²SCAN-D4": 10.19, "B2GP-PLYP-D3(BJ)": 10.39}, {"member": "e⁻ + TiCp(OMe)3 → Ti(OMe)3⁺ + Cp + 2 e⁻ (X = OMe, methoxo)", "ωB97M-V": 9.6, "PBE0-D3(BJ)": 9.52, "r²SCAN-D4": 9.48, "B2GP-PLYP-D3(BJ)": 9.62}], "agreement": {"margin": 0.05, "all methods": {"on_each_member's_sign": {"agree": 9, "disagree": 0}, "on_each_pair's_order": {"agree": 35, "disagree": 0, "too_close_to_tell": 1}}, "PBE0-D3(BJ) against ωB97M-V": {"on_each_member's_sign": {"agree": 9, "disagree": 0}, "on_each_pair's_order": {"agree": 35, "disagree": 0, "too_close_to_tell": 1}, "mean_difference": -0.0678, "mean_absolute_difference_as_percent_of_the_mean_size": 0.7, "mean_absolute_difference_in_changes_between_members_as_percent_of_their_mean_size": 4.5}, "r²SCAN-D4 against ωB97M-V": {"on_each_member's_sign": {"agree": 9, "disagree": 0}, "on_each_pair's_order": {"agree": 35, "disagree": 0, "too_close_to_tell": 1}, "mean_difference": -0.127, "mean_absolute_difference_as_percent_of_the_mean_size": 1.8, "mean_absolute_difference_in_changes_between_members_as_percent_of_their_mean_size": 13.4}, "B2GP-PLYP-D3(BJ) against ωB97M-V": {"on_each_member's_sign": {"agree": 9, "disagree": 0}, "on_each_pair's_order": {"agree": 35, "disagree": 0, "too_close_to_tell": 1}, "mean_difference": 0.141, "mean_absolute_difference_as_percent_of_the_mean_size": 1.3, "mean_absolute_difference_in_changes_between_members_as_percent_of_their_mean_size": 8.3}}}, {"quantity": "the threshold at 0 K of dissociative attachment, with the electron on what remains, in eV", "methods_and_checks": ["A threshold is the least energy that an electron has to bring for the parts at rest, with no barrier or resonance calculated, and a negative one means that the step gives out energy. Single points in PySCF, in a triple-zeta basis with diffuse functions (quadruple zeta for CCSD(T)), on ωB97X-D3(BJ) structures, with a shared spin–orbit shift and, unless the value is vertical, zero-point energy. A member may never have been made. Each ion has the lowest form that any start reached. Other isomers weren't searched for, and may lie lower. Thresholds of attachment aren't checked against measurements."], "members": [{"member": "e⁻ + TiCpH3 → TiH3⁻ + Cp (X = H)", "note": "ωB97M-V is 0.57 eV from CCSD(T) for this value, so the main value is unsure. CCSD(T) is unsure, since its triples move it by 0.65 eV for this value.", "ωB97M-V": 2.59, "PBE0-D3(BJ)": 2.69, "r²SCAN-D4": 2.84, "B2GP-PLYP-D3(BJ)": 3.07, "CCSD(T)": 3.16}, {"member": "e⁻ + TiCpMe3 → TiMe3⁻ + Cp (X = Me)", "note": "The singlet of TiMe3⁻ lies too close to its triplet to be sure of its spin.", "ωB97M-V": 3.13, "PBE0-D3(BJ)": 3.18, "r²SCAN-D4": 3.34, "B2GP-PLYP-D3(BJ)": 3.58}, {"member": "e⁻ + TiCpF3 → TiF3⁻ + Cp (X = F)", "ωB97M-V": 1.92, "PBE0-D3(BJ)": 2.17, "r²SCAN-D4": 2.41, "B2GP-PLYP-D3(BJ)": 2.36}, {"member": "e⁻ + TiCpCl3 → TiCl3⁻ + Cp (X = Cl)", "ωB97M-V": 0.77, "PBE0-D3(BJ)": 1.05, "r²SCAN-D4": 1.37, "B2GP-PLYP-D3(BJ)": 1.52}, {"member": "e⁻ + TiCpBr3 → TiBr3⁻ + Cp (X = Br)", "note": "ωB97M-V lies 0.34 eV outside the other functionals' range for this value, so the main value is unsure. In smaller compounds of transition metals where it did so, CCSD(T) usually lay towards the others.", "ωB97M-V": 0.55, "PBE0-D3(BJ)": 0.88, "r²SCAN-D4": 1.19, "B2GP-PLYP-D3(BJ)": 1.47}, {"member": "e⁻ + TiCp(NH2)3 → Ti(NH2)3⁻ + Cp (X = NH2, amido)", "note": "The methods disagree on the spin of Ti(NH2)3⁻: the triplet is lower in PBE0-D3(BJ) and B2GP-PLYP-D3(BJ), by up to 0.10 eV. The relaxed Ti(NH2)3⁻ is taken as the singlet in every method. In ωB97M-V, Ti(NH2)3⁻ is a mixture of spins (⟨S²⟩ is 0.34, against 0.00 for a pure singlet), and no energy is corrected for that.", "ωB97M-V": 3.29, "PBE0-D3(BJ)": 3.42, "r²SCAN-D4": 3.47, "B2GP-PLYP-D3(BJ)": 3.8}, {"member": "e⁻ + TiCp(NMe2)3 → Ti(NMe2)3⁻ + Cp (X = NMe2, dimethylamido)", "note": "The singlet of Ti(NMe2)3⁻ lies too close to its triplet to be sure of its spin.", "ωB97M-V": 3.23, "PBE0-D3(BJ)": 3.19, "r²SCAN-D4": 3.35, "B2GP-PLYP-D3(BJ)": 3.79}, {"member": "e⁻ + TiCp(OH)3 → Ti(OH)3⁻ + Cp (X = OH, hydroxo)", "ωB97M-V": 2.6, "PBE0-D3(BJ)": 2.8, "r²SCAN-D4": 2.94, "B2GP-PLYP-D3(BJ)": 2.93}, {"member": "e⁻ + TiCp(OMe)3 → Ti(OMe)3⁻ + Cp (X = OMe, methoxo)", "ωB97M-V": 2.77, "PBE0-D3(BJ)": 2.98, "r²SCAN-D4": 3.12, "B2GP-PLYP-D3(BJ)": 3.23}], "agreement": {"margin": 0.05, "all methods": {"on_each_member's_sign": {"agree": 9, "disagree": 0}, "on_each_pair's_order": {"agree": 32, "disagree": 1, "too_close_to_tell": 3}}, "PBE0-D3(BJ) against ωB97M-V": {"on_each_member's_sign": {"agree": 9, "disagree": 0}, "on_each_pair's_order": {"agree": 34, "disagree": 0, "too_close_to_tell": 2}, "mean_difference": 0.168, "mean_absolute_difference_as_percent_of_the_mean_size": 7.6, "mean_absolute_difference_in_changes_between_members_as_percent_of_their_mean_size": 12.2}, "r²SCAN-D4 against ωB97M-V": {"on_each_member's_sign": {"agree": 9, "disagree": 0}, "on_each_pair's_order": {"agree": 34, "disagree": 0, "too_close_to_tell": 2}, "mean_difference": 0.353, "mean_absolute_difference_as_percent_of_the_mean_size": 15.3, "mean_absolute_difference_in_changes_between_members_as_percent_of_their_mean_size": 19.1}, "B2GP-PLYP-D3(BJ) against ωB97M-V": {"on_each_member's_sign": {"agree": 9, "disagree": 0}, "on_each_pair's_order": {"agree": 33, "disagree": 0, "too_close_to_tell": 3}, "mean_difference": 0.544, "mean_absolute_difference_as_percent_of_the_mean_size": 23.5, "mean_absolute_difference_in_changes_between_members_as_percent_of_their_mean_size": 17.0}}}]}